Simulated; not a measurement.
{"formula": "TaC2H6TeCl5", "space_group": "Cmc2_1", "property": "Bader charges", "method": {"name": "r²SCAN+rVV10, with Bader's analysis of the density", "program": "our DFT code", "known_error": "In our tests on over 100 crystals, our DFT code's and VASP's mean charges of an element differed by 0.01 e in the median, and by about 0.3 e at most, in perchlorates, where our DFT code's match a calculation with all the electrons."}, "notes": ["A Bader charge is not an oxidation state: in a salt it's usually smaller, and in an alloy it also counts how the atoms share the space.", "Our own script averages the atoms' charges, and gives any maximum of the density on a bond between two like atoms of a non-metal or metalloid to those atoms.", "The values leave out spin–orbit coupling.", "The remaining notes are on the crystal's structure and ground state.", "In a crystal of molecules, the gap in r²SCAN+rVV10 was typically 35 to 45% narrower than by G₀W₀ in our tests.", "With spin–orbit coupling a gap in r²SCAN+rVV10 is usually too narrow, so it needn't be nearer the real one than the gap without."], "structure": {"cell": {"a": 8.055, "b": 11.981, "c": 10.759}, "sites": [["Ta", "4a", 0, 0.2101, 0], ["C", "8b", 0.1923, 0.4536, 0.205], ["H", "8b", 0.1654, 0.3877, 0.2717], ["H", "8b", 0.1921, 0.4643, 0.7481], ["H", "8b", 0.1904, 0.0619, 0.6582], ["Te", "4a", 0, 0.4516, 0.0686], ["Cl", "4a", 0, 0.0221, 0.9511], ["Cl", "4a", 0, 0.1815, 0.2142], ["Cl", "4a", 0, 0.2731, 0.7941], ["Cl", "8b", 0.2137, 0.2643, 0.5033]], "relaxed_in": "r²SCAN+rVV10", "starting_structure": "a measured one from the Crystallography Open Database"}, "values": {"mean_charges_e": {"Ta": 2.48, "C": -0.37, "H": 0.08, "Te": 0.56, "Cl": -0.56}, "mean_basin_volumes_Å3": {"Ta": 11.4, "C": 12.1, "H": 6.4, "Te": 33.0, "Cl": 30.5}}, "ground_state": {"method": "r²SCAN+rVV10", "program": "our DFT code", "energy_above_hull_meV_per_atom": 48, "magnetic_order": "none"}, "run_times": {"this_property": ["Our DFT code, r²SCAN+rVV10 single point with Bader charges (30 atoms, 96 k-points): 24 s on 16 vCPUs (AMD EPYC)."]}}